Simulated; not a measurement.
{"formula": "WO3", "space_group": "Pbcn", "property": "point defect", "of": {"defect": "interstitial W"}, "method": {"name": "r²SCAN supercell at one k-point, searched from several starting structures in PBEsol, corrected for its size, and set against HSE06's band edges", "program": "VASP 6.6.1, with our DFT code for the band edges and the permittivity, and pydefect 0.10.1 for the correction", "known_error": "This sort of defect wasn't checked systematically, but donors' levels deeper than 0.1 eV were 0.4 eV from measured ones on average, and anion vacancies' 0.6 eV; formation energies were 0.5 eV off for Schottky and Frenkel pairs, nearly all in halides, and a like calculation of neutral oxygen vacancies was 0.8 eV off."}, "notes": ["Charges from +6 to +2 were calculated, in a supercell of 64 atoms whose images lie 10.5 Å apart. There, at one mean-value k-point, away from Γ, VASP relaxed 15 defect structures with PBEsol, and then, with r²SCAN, the best at each charge that the defect held. A relaxation stops, often at its first step in the second functional, once it is predicted to gain under 4 meV more in the first or 8 meV in the second, and that gain is counted. One that runs out of steps may have up to 50 meV left. The size correction (after Kumagai and Oba) uses a static permittivity of 11 to over 200 by axis.", "The band edges are HSE06's, by our DFT code, 2.9 eV apart. Aligned by the mean electrostatic potential, HSE06's valence-band top lies 0.68 eV below r²SCAN's, and its conduction-band bottom 0.30 eV above r²SCAN's, whose gap is 1.90 eV with the supercell's settings. These values leave out spin–orbit coupling, which narrows the ground state's gap by 0.07 eV. Unless it is said below, a deep level stays put while those edges move, so its depth changes by that edge's shift.", "Only its likeliest places were calculated, so a lower one may have been missed. Only the nearest neighbours are listed, so longer bonds may be left out.", "The remaining notes are on the crystal's structure and ground state.", "A measured crystal that otherwise matches it is reported with a distortion to a lower symmetry, which the calculated one lacks.", "The gap in r²SCAN is typically 20 to 30% too narrow, by our tests."], "caution": "Some of these results are doubtful; see the notes after them.", "structure": {"cell": {"a": 7.338, "b": 7.769, "c": 7.58}, "sites": [["W", "8d", 0.2482, 0.2181, 0.0279], ["O", "8d", 0.0004, 0.2206, 0.9655], ["O", "8d", 0.2144, 0.2424, 0.2594], ["O", "8d", 0.2181, 0.4948, 0.0122]], "relaxed_in": "r²SCAN", "starting_structure": "a calculated one from the Materials Project"}, "values": {"stable_charges": null, "transition_levels": null}, "ground_state": {"method": "r²SCAN", "program": "our DFT code", "energy_above_hull_meV_per_atom": 0, "magnetic_order": "none"}, "notes_on_the_results": {"notes": ["The defect's levels aren't settled, since at a charge of +5 and +4 the whole cell rearranged. Started from the same rearrangement, the perfect supercell gains nothing that matters in PBEsol, so the rearrangement is the defect's own, and reaches too far for this cell.", "The study goes on without counting those runs of the defect, so none of the numbers below is settled. That leaves no calculated state at a charge of +5, though one there may be stable. It may lie far lower, so any formation energy below may be far too high, and any charge beyond those that were calculated is a guess. As the Fermi level rises through the gap, the defect's charge goes from +6 to +5, then +4, then +3, then +2, then +1, then 0. (+6/+5) isn't settled: at a charge of +5, a state that holds its electron may be missing. (+5/+4) isn't settled: at a charge of +5, a state that holds its electron may be missing. (+4/+3) isn't settled: at a charge of +4, a state that holds its electron may be missing. (+3/+2) isn't settled: at a charge of +3, a further electron may well be held like the one before it, but this method can't show by how much. (+2/+1) isn't settled: at a charge of +2, a further electron may well be held like the one before it, but this method can't show by how much. (+1/0) isn't settled: at a charge of +1, a further electron may well be held like the one before it, but this method can't show by how much. It isn't known whether the defect can turn negative.", "At a charge of +6, it has 6 O at 1.75 to 2.07 Å, and one O atom has moved 1.4 Å towards it.", "Formation energy, not settled: −6.15 eV with the Fermi level in mid-gap (−14.79 eV at the valence-band top and 2.10 eV or less at the conduction-band bottom), under the conditions of growth that favour the defect most, with a chemical potential, counted from the element at 0 K, of −2.39 eV for W, in equilibrium with solid W₉O₂₆ (structure by analogy). Under the conditions that favour it least, it costs 3.56 eV more. Where the energy is below zero, the defect would form until it had moved the Fermi level.", "At a charge of +4 at least one starting structure didn't settle, or rearranged the whole cell, and is left out. Where W has a partly filled d or f shell, its levels are less sure, since r²SCAN misplaces such a shell. At a charge of +6 the correction for the cell's size is 0.9 eV. It takes the charge as a point, and hasn't been tested here at so high a charge, so what rests on that state is less sure than usual.", "These further numbers aren't settled. States at a charge of +5 and +4 aren't counted, since the whole cell rearranged. If they are counted, then by r²SCAN's own states, at +6, +5 and +4, the metastable (+5/+4) lies 0.60 eV below the conduction-band bottom, (+6/+5) lies 1.82 eV inside the conduction band, the uncounted state at a charge of +5 misses being stable by 1.82 eV and the uncounted state at a charge of +4 misses being stable by 1.21 eV. A carrier in a wide orbital is counted from its band edge there, and moves with it from r²SCAN to HSE06. The energy of so spread an electron depends on the cell. At its one k-point, the perfect crystal's lowest empty level lies 0.41 eV above the conduction-band bottom."]}, "run_times": {"this_property": ["Our DFT code, HSE06 single point (32 atoms, 3×3×3 k-mesh): 70 s on 16 vCPUs (AMD EPYC).", "Our DFT code, r²SCAN single point with band energies (32 atoms, 54 k-points, bands at 4 k-points): 9 s on 16 vCPUs (AMD EPYC).", "Our DFT code, r²SCAN DFPT Γ-point phonons, permittivity and Born charges with their ground state (32 atoms, 36 k-points, further k-points of its own for the field's response): 3.5 min on 16 vCPUs (AMD EPYC).", "Our DFT code, r²SCAN DFPT Γ-point phonons with their ground state (32 atoms, 128 k-points): 3.9 min on 16 vCPUs (AMD EPYC).", "pydefect, finite-size charge corrections, 22 runs: 2 to 4 s each on 4 vCPUs, summing to 62 s.", "Its runs, timed or not, include those on the perfect crystal, and any on an element, but not those behind its hull of competing phases."]}}